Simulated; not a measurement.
{"formula": "Ca4NiO6", "space_group": "R-3c", "property": "point defect", "of": {"defect": "interstitial Ni"}, "method": {"name": "HSE06 supercell at one k-point, with the atoms held where r²SCAN left them after a search in PBEsol, and corrected for its size", "program": "VASP 6.6.1, with our DFT code for the band gap and the permittivities, and pydefect 0.10.1 for the correction"}, "notes": ["Charges from +5 to 0 were calculated, in a supercell of 88 atoms whose images lie 11.1 Å apart. There, at one mean-value k-point, away from Γ, VASP relaxed 26 defect structures with PBEsol, and then, with r²SCAN, the best at each charge that the defect held. A relaxation stops, often at its first step in the second functional, once it is predicted to gain under 4 meV more in the first or 8 meV in the second, and that gain is counted. One that runs out of steps may have up to 50 meV left. The size correction (after Kumagai and Oba) uses a static permittivity of 15.2 to 16.2 by axis.", "VASP then ran HSE06 on four of the defect's structures and on the perfect cell, with the atoms held. Those are the states that were stable in r²SCAN or might become so, with any other spin that lay lowest in PBEsol but that neither of the two could hold, and the hybrid hasn't tested any other charge. The valence-band top is the perfect cell's highest level, moved by r²SCAN's step from its k-point to the true top, and the gap of 3.0 eV is HSE06's by our DFT code.", "Only its likeliest places were calculated, so a lower one may have been missed. Only the nearest neighbours are listed, so longer bonds may be left out. The host's Ni may turn high-spin beside a defect, which wasn't sought, so lower states may have been missed.", "In such a compound of Ni, HSE06's gap may be too wide as well as too narrow, and the levels' depths err with it.", "The remaining notes are on the crystal's structure and ground state.", "The gap in r²SCAN is typically 20 to 30% too narrow, by our tests."], "caution": "Some of these results are doubtful; see the notes after them.", "structure": {"cell": {"a": 9.093, "c": 11.075}, "sites": [["Ca", "6a", 0, 0, 0.25], ["Ca", "18e", 0.3714, 0, 0.25], ["Ni", "6b", 0, 0, 0], ["O", "36f", 0.0296, 0.1846, 0.4006]], "relaxed_in": "r²SCAN", "starting_structure": "a guess, made by putting other elements into another crystal's structure, and relaxing or resizing it with learned potentials"}, "values": {"host_band_gap_eV": 3.04, "stable_charges": [2, 1, 0], "further_charges_may_be_stable": true, "transition_levels": [{"charges": "+2/+1", "above_valence_band_eV": 1.12, "below_conduction_band_eV": 1.92}, {"charges": "+1/0", "above_valence_band_eV": 1.92, "below_conduction_band_eV": 1.12}]}, "ground_state": {"method": "r²SCAN", "program": "our DFT code", "energy_above_hull_meV_per_atom": 0, "magnetic_order": "none"}, "notes_on_the_results": {"notes": ["As the Fermi level rises through the gap, the defect's charge goes from +2 to +1, then 0. (+2/+1) lies 1.12 eV above the valence-band top and 1.92 eV below the conduction-band bottom. (+1/0) lies 1.92 eV above the valence-band top and 1.12 eV below the conduction-band bottom. No negative state was found to be stable in the gap.", "Counting from the valence-band top, the study from r²SCAN's energies, in the same gap, has (+3/+2) at 0.38 eV; (+2/+1) at 1.55 eV; (+1/0) at 2.47 eV.", "At a charge of +2, it has 4 O at 1.85 to 1.96 Å, and one Ca atom has moved 1.0 Å away from it. At a charge of +1, with one unpaired electron and 72% of the atoms' spin on one Ni, it has 4 O at 1.82 to 2.01 Å, and one Ca atom has moved 1.0 Å away from it. At a charge of 0, with two unpaired electrons and 70% of the atoms' spin on two Ni, it has 3 O at 1.83 to 1.99 Å.", "At a charge of +3, HSE06 leaves a force of 1.3 eV/Å, net of any in the perfect cell, on an atom of a localised state that misses being stable by 0.37 eV, so that state might gain up to some tenths of an eV by relaxing.", "Where Ni has a partly filled d or f shell, its levels are less sure, since its structures and spins come from semilocal functionals, and a hybrid too can misplace such a shell. No run was made at a negative charge, since the search stops where PBEsol shows no level of the defect's own for more electrons, so such a state isn't ruled out."], "on_the_method": {"known_error": "This sort of defect wasn't checked systematically, but donors' levels deeper than 0.1 eV were 0.3 eV from measured ones on average, and anion vacancies' 0.5 eV."}}, "run_times": {"this_property": ["Our DFT code, r²SCAN single point (22 atoms, 32 k-points): 10 s on 4 vCPUs (Intel Xeon).", "Our DFT code, HSE06 single point (22 atoms, 32 k-points): 48 s on 16 vCPUs (Intel Xeon).", "Our DFT code, r²SCAN single point with band energies (22 atoms, 108 k-points, bands at 4 k-points): 24 s on 4 vCPUs (Intel Xeon).", "Our DFT code, r²SCAN DFPT Γ-point phonons, permittivity and Born charges with their ground state (22 atoms, 54 k-points, further k-points of its own for the field's response): 97 s on 16 vCPUs (Intel Xeon).", "pydefect, finite-size charge corrections, 31 runs: 1 to 4 s each on 4 vCPUs, summing to 75 s.", "Its runs, timed or not, include those on the perfect crystal, and the semilocal search for the defect's structures."]}}